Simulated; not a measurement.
{"formula": "SrCa2Ge", "space_group": "Cmcm", "property": "plasma frequency and Fermi velocity", "method": {"name": "r²SCAN", "program": "The DFT code and BoltzTraP2 26.3.1", "known_error": "In our tests on 28 metals, its plasma frequencies missed the measured ones by 13% in the median and were mostly too high, most of all in the magnets Fe and FeSn, at 1.7 and 2.6 times the measured."}, "notes": ["BoltzTraP2 interpolated the bands from 344 irreducible k-points. The sums over the Fermi surface are at 300 K, without spin–orbit coupling. The plasma frequency is Drude's, unscreened. All electrons are taken to have one mean free path λ, which isn't calculated. Correlations that make electrons heavier are left out.", "These are the figures of the magnetic order that is given, and can change much with that order."], "caution": "Some of these results are doubtful; see the notes after them.", "structure": {"cell": {"a": 4.578, "b": 13.125, "c": 9.255}, "sites": [["Sr", "4c", 0, 0.0652, 0.25], ["Ca", "8f", 0, 0.3443, 0.0643], ["Ge", "4c", 0, 0.7535, 0.25]], "relaxed_in": "r²SCAN", "starting_structure": "a calculated one from the Alexandria database"}, "values": {"plasma_frequency_eV": 0.96, "rms_fermi_velocity_1e5_m_per_s": 2.52, "resistivity_times_mean_free_path_1e-16_ohm_m2": 148, "lowest_plasma_frequency_eV": 0.72, "highest_plasma_frequency_eV": 1.09, "resistivity_times_mean_free_path_along_best_axis_1e-16_ohm_m2": 111, "resistivity_times_mean_free_path_along_worst_axis_1e-16_ohm_m2": 232, "spin_polarisation_of_current_percent": 45}, "ground_state": {"method": "r²SCAN", "program": "dft", "energy_above_hull_meV_per_atom": null, "magnetic_order": "ferrimagnetic", "kind_of_order_is_decided_in_this_method": false}, "notes_on_the_results": {"notes": ["The plasma frequency is 1.09 eV along c, 1.03 along b and 0.72 along a, with a root mean square of 0.96.", "The resistivity times λ is 111 × 10⁻¹⁶ Ω m² along c, 143 along b and 232 along a, with a harmonic mean of 148.", "The mean plasma frequency is 0.82 eV for the majority spin and 0.50 eV for the minority spin, which add in squares. In these sums the two spins have 0.15 and 0.05 states per eV and atom, with root-mean-square velocities of 2.47 and 2.65 × 10⁵ m/s. With one relaxation time, the current's spin polarisation is 45%, in favour of the majority spin.", "In this method it has few carriers, whose number rests on a slight overlap of the bands, so these figures are only rough.", "The remaining notes are on the crystal's structure and ground state.", "The magnetic order is undecided, since the lowest states are too close to rank with confidence. The spin density's absolute value adds up to 0.96 μB per formula unit, and the moments within atomic spheres, without their signs, to 0.06. Before it's relaxed, this state lies 14.8 meV per atom below the one without spin. DFT often gives a metal weak moments that the real one lacks, so this one's may not be real.", "The energy above the hull has no value, since the competing phases weren't searched for spins that no one atom holds, which could lower them too. The crystal's state without spin lies at least 83 meV per atom above the hull, by our list of measured and predicted phases in the same method, and perhaps much more."]}, "run_times": {"this_property": ["r²SCAN single point with band energies, 5 runs (8 atoms, 324 k-points, spin-polarised): from 2.5 min (bands at 320 k-points) to 4.2 min (bands at 144 k-points) on 4 vCPUs (Intel Xeon), summing to 15 min.", "BoltzTraP2, band interpolation and Boltzmann transport, 3 runs (8 atoms): from 5 s (9 bands, 60 irreducible k-points) to 6 s (10 bands, 344 irreducible k-points) on 4 vCPUs, summing to 16 s.", "Together these used 62 vCPU-minutes."]}}